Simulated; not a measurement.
{"formula": "Rb2NaCrH6", "space_group": "Fm-3m", "property": "magnetic ordering temperature, exchange couplings and magnons", "method": {"name": "r²SCAN fit to collinear orders' energies, with a classical Monte Carlo", "program": "The DFT code and UppASD 6.0.2", "known_error": "On insulators in our tests, it came within a quarter of the measured ordering temperature for 8 of 17, and was mostly too high."}, "notes": ["The couplings are from the energies of collinear orders, with the relaxed crystal held. 10 runs were made, in cells of up to 40 atoms. The k-meshes have 16 to 36 points.", "The Curie–Weiss temperature is much rougher than an ordering temperature, and can have the wrong sign where couplings compete.", "A coupling's neighbours are the number of such pairs that an atom of its first site has, on average.", "With the same couplings, quantum spins S would have mean-field and Curie–Weiss temperatures (S + 1)/S times as large as these classical ones.", "For Cr, Mn, Fe and Ni, r²SCAN's couplings are about 1.2 to 2.2 times too strong (judging by Alaei et al., arXiv:2504.15764). Classical spins order too low, which partly hides that in the temperature.", "The remaining notes are on the crystal's structure and ground state.", "r²SCAN can choose the wrong magnetic order, or give one to a crystal that really has none."], "caution": "Some of these results are doubtful; see the notes after them.", "structure": {"cell": {"a": 8.357}, "sites": [["Rb", "8c", 0.25, 0.25, 0.25], ["Na", "4a", 0, 0, 0], ["Cr", "4b", 0.5, 0.5, 0.5], ["H", "24e", 0.2886, 0, 0]], "relaxed_in": "r²SCAN", "starting_structure": "a calculated one from the Alexandria database"}, "values": {"neel_temperature_K": null, "mean_field_temperature_K": 6.2, "curie_weiss_temperature_K": -19, "model_keeps_the_order": true, "magnon_bandwidth_meV": 2.1, "fastest_magnon_speed_km_per_s": 1.4, "mean_spins_with_what_they_induce_μB": {"Cr": 3.0}, "chief_couplings": [{"pair": "Cr–Cr", "distance_Å": 5.91, "neighbours": 12, "spins": "67% opposed", "J_meV": -0.4}]}, "ground_state": {"method": "r²SCAN", "program": "dft", "energy_above_hull_meV_per_atom": 0, "magnetic_order": "antiferromagnetic"}, "notes_on_the_results": {"notes": ["They are fitted to E = −Σ J e·e over pairs of unit vectors, so a positive J favours parallel spins. There are 2 couplings, out to 8.4 Å, which take in those of longer bonds. Of the couplings, 1 is too small to tell from none, and taken as none. The fit misses the energies by 0.01 meV per spin, where those energies span 3.2 meV per spin.", "All of one atom's couplings add up to: Cr +1.61 meV. In such a sum each counts as positive where it favours this order. In the model, parallel spins lie 3.2 meV per spin above this order, with the structure held.", "In the model this order is stable against every small turn, so no spiral, canting or other order lies lower.", "In a classical Monte Carlo (UppASD) it orders at 2.1 K, against 6.2 K in mean field. In two directions or three the order has next to no stiffness against a slow twist, since its couplings are weak there, or cancel. The Monte Carlo's figure then rests on what little holds the order together, and on the shape of the sample that was simulated, so it isn't given as a value. Whether and where the real crystal orders would also depend on quantum fluctuations and on the anisotropy, which is left out.", "The magnons are from linear spin-wave theory without anisotropy. The long waves' speed in the slowest direction couldn't be settled.", "The remaining notes are on the crystal's structure and ground state.", "Without a U, the gap in r²SCAN of a compound with moments on an open d shell can be several times too narrow."]}, "run_times": {"this_property": ["r²SCAN single point, 6 runs (spin-polarised): from 11 s (20 atoms, 36 k-points) to 26 s (40 atoms, 16 k-points) on 4 vCPUs (Intel Xeon), summing to 96 s.", "r²SCAN single point, 4 runs (40 atoms, 16 k-points, spin-polarised): 4 to 14 s each on 16 vCPUs, summing to 28 s.", "UppASD, classical Heisenberg Monte Carlo temperature scan with the model's ground state and spin waves (2 spins and 12 couplings per cell, supercells of some thousands of spins): 22 s on 16 vCPUs (AMD EPYC).", "Together these used 20 vCPU-minutes."]}}